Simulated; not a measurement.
{"formula": "Ag2Se", "space_group": "Pnma", "property": "spin–orbit splittings at the band edges", "method": {"name": "r²SCAN with spin–orbit coupling", "program": "dft", "known_error": "In our tests on 11 semiconductors with no atom heavier than tellurium, r²SCAN's split-off energies were typically 5% under the measured ones (in Carrier and Wei, arXiv:cond-mat/0403409), while its gaps are usually too narrow, and its spin splittings have had only one test against measurement (Sakano et al., arXiv:1205.3005)."}, "notes": ["The bands, and so the gap, were made self-consistent with spin–orbit coupling, with no atom moved.", "The crystal has an inversion, which with time reversal keeps every level twofold, so no band's spins are split.", "Coordinates of k are in the reciprocal axes of the conventional cell.", "The remaining notes are on the crystal's structure and ground state.", "A crystal with this formula and space group has been made, but this one began from another, predicted structure, and needn't have the same arrangement of atoms.", "r²SCAN puts Cu's and Ag's filled d levels too high, so such a compound's gap is typically 0.6 to 1.1 eV too narrow, and can close."], "caution": "The crystal's structure or ground state is in some doubt; see the notes after the results.", "structure": {"cell": {"a": 7.161, "b": 4.887, "c": 6.993}, "sites": [["Ag", "4c", 0.0764, 0.25, 0.2988], ["Ag", "4c", 0.3901, 0.25, 0.5706], ["Se", "4c", 0.2823, 0.25, -0.0309]], "relaxed_in": "r²SCAN", "starting_structure": "a calculated one from the Materials Project"}, "values": {"r²SCAN_gap_without_the_coupling_eV": 0.08, "r²SCAN_gap_with_the_coupling_eV": 0.08, "valence_top_at": "zone-boundary point k = (0, 0.5, 0.5)", "conduction_bottom_at": "near k = (0, 0.04, 0.1)", "valence_spin_splitting_meV": 0, "valence_spin_splitting_coefficient_α_eV_Å": 0, "conduction_spin_splitting_meV": 0, "conduction_spin_splitting_coefficient_α_eV_Å": 0}, "measured": ["Measured on Ag2Se (β, orthorhombic, P212121): band gap 0.15 eV (bulk).", "Measured on Ag2Se (P212121): band gap 0.07 eV (approximate).", "Measured on Ag2Se (P212121): band gap 0.2 eV (polycrystal)."], "ground_state": {"method": "r²SCAN", "program": "dft", "energy_above_hull_meV_per_atom": 9, "magnetic_order": "none"}, "notes_on_the_results": {"notes": ["Without the coupling, neither edge is a threefold level that lies clear of the other bands, so no split-off energy is given.", "The remaining notes are on the crystal's structure and ground state.", "The crystal's relaxation moved far from the starting structure.", "The crystal lies 9 meV per atom above another structure of this formula, a measured one (COD 2230972) in space group P2_12_12_1."]}, "run_times": {"this_property": ["r²SCAN+SOC single point with band energies (12 atoms, 72 k-points, with a search for the band edges over many further k-points): 26 s on 16 vCPUs (Intel Xeon)."]}}